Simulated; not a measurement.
{"formula": "Mo3Al8", "space_group": "C2/m", "property": "optical response and colour of a metal", "method": {"name": "r²SCAN", "program": "dft", "known_error": "In our tests on 21 metals, its reflectance near 633 nm missed the measured one by 4 percentage points in the median, but by 19 to 28 in copper, TiN and AuAl₂, and in an earlier test by 38 in VN."}, "notes": ["The spectrum is that of independent particles, without local fields or spin–orbit coupling. The free electrons' damping isn't calculated, but taken as 0.1 eV. The transitions between bands are smeared by 0.1 eV, and their lifetimes, which would smooth peaks and dips, are left out.", "A reflectance is a flat surface's at normal incidence, and the colour is that of its mirror reflection in daylight. They and ε are means over polarisations. The film is free-standing and has that mean ε, and the sunlight is AM1.5G. The sphere is far smaller than the wavelength, and a value for a range is a mean over photon energy."], "caution": "Some of these results are doubtful; see the notes after them.", "values": {"unscreened_plasma_energy_of_free_electrons_eV": null, "polarisation_of_plasmon_and_onset": "none, as they are those of the mean ε", "lowest_plasmon_eV": null, "interband_onset_eV": null, "reflectance_percent": {"450 nm": 52, "550 nm": 50, "633 nm": 49, "650 nm": 49}, "permittivity_at_633_nm": {"ε1": 23, "ε2": 17}, "interband_ε2": {"0.5 eV": 3.2, "0.75 eV": 6.3, "1 eV": 8.8, "1.25 eV": 11, "1.5 eV": 12, "2 eV": 17, "3 eV": 20, "5 eV": 18}, "colour_CIELAB": {"L*": 76, "a*": 0, "b*": -2, "C*": 2}, "sunlight_absorbed_by_an_opaque_piece_percent": 52, "daylight_through_a_10_nm_film_percent": 19, "width_of_hyperbolic_range_eV": 0.0, "absorption_of_a_small_sphere_in_water_um2_per_um3": {"400 to 700 nm": 6.0, "700 to 1350 nm": 1.7}, "mean_interband_ε2_from_800_to_2500_nm": 8.5}, "structure": {"cell": {"a": 9.175, "b": 3.632, "c": 10.026, "beta": 100.91}, "sites": [["Mo", "2a", 0, 0, 0], ["Mo", "4i", 0.0947, 0, 0.6595], ["Al", "4i", 0.1865, 0, 0.2777], ["Al", "4i", 0.2724, 0, 0.9098], ["Al", "4i", 0.3681, 0, 0.5417], ["Al", "4i", 0.4603, 0, 0.1795]], "relaxed_in": "r²SCAN", "starting_structure": "a calculated one from the Materials Project"}, "ground_state": {"method": "r²SCAN", "program": "dft", "energy_above_hull_meV_per_atom": 0, "magnetic_order": "none"}, "notes_on_the_results": {"notes": ["In this method it is a semimetal, whose few free carriers depend on how the Fermi level is smeared. Their plasma energy comes out about 0.6 eV (0.7 at 41° from a, 0.6 at 30° from c and 0.4 along b), which is too rough to count as a value, and the plasmon gets none either.", "Up to 8 eV, the mean ε₂ of the transitions between bands has local peaks of 23 at 2.6 eV and 23 at 3.3 eV. It is already over 1 at 0.3 eV, the lowest energy that is looked at, so no onset is given.", "At 633 nm, depending on the polarisation, the reflectance runs from 46 to 54%, a contrast of 8 points.", "The absorption of a small sphere of it in water has no strong, clear peak between 0.5 and 5 eV, but rises to 29 μm² per μm³ by 5 eV. The sphere's plasmon needs ε₁ near −3.5 and a small ε₂.", "From 4.35 eV to 5.31 eV, ε₁ is negative for one polarisation and positive for another. But to count as hyperbolic it has to be larger in size than ε₂ in both, and no such range is 0.05 eV wide. Within that stretch it comes nearest at 5.00 eV, where ε is −4.2 + 18i at 20° from c and 3.0 + 15i at 31° from a.", "The remaining notes are on the crystal's structure and ground state.", "The ground state's bands, in r²SCAN, touch or overlap only slightly, and that functional can close a real gap."]}, "run_times": {"this_property": ["r²SCAN single point with independent-particle optics (11 atoms, 384 k-points, 66 empty bands): 5.1 min on 16 vCPUs (Intel Xeon)."]}}